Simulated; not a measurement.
{"film": "amorphous In–Zn oxide (In:Zn = 1:1)", "defect": "one added H", "method": "Plane-wave PAW DFT in VASP 6.6.1, with the potentials In_d, Ga_d_GW, Zn, O and H, at 450 eV, in a periodic amorphous cell of about 72 metal atoms, made self-consistent at the one k-point (¼, ¼, ¼). Each run begins with a rough one in PBEsol, which in a charged cell gives a BRMIX warning, as it starts from neutral atoms. Every run is a single point at a structure that r²SCAN relaxed in our DFT code, in a cell that a learned potential had quenched. A defect's structure is a minimum from a search about one site. It needn't be the lowest there, nor its charge the stable one. The cell has one defect for about 100 O, and a uniform background cancels any charge. Its O are matched to the perfect film's by the least movement, which also names any vacant site, and a distance from the defect is from the nearest of that site and its H. The O K edge is the absorption of X-rays by one O's 1s electron, in the dipole approximation, as the mean of three polarisations. The cell is made self-consistent, without spin, with a whole 1s electron or half of one taken from that O and from the cell, in the meta-GGA r²SCAN or LAK. With that density held, the empty levels are found at four special k-points. A line's energy is its level, plus the cost in total energy of the whole hole in the same functional, plus one constant for each method, which puts crystalline ZnO's highest peak at 537.6 eV, the median of seven published spectra, which span 1.1 eV. Lines are Gaussians, 1 eV wide at half height, and there are no vibrations or excitations of a second electron. Everything is for 528 to 548 eV. The edge is where the cross-section first reaches 0.25 Mb, the mean energy is weighted by it, and a peak is a maximum that stands out by 3% of the highest. An initial-state shift is the depth of r²SCAN's 1s level with no hole, less the mean in the perfect cell. For that, the levels of the half of the atoms that lie furthest from the defect are aligned with the perfect cell's. The O is the hydroxyl's, or at a vacancy the one within 4 Å whose level the vacancy changes most, up or down. It's compared with the O at the same site of the perfect film. A film's spectrum would be the mean over all its O. The initial-state shifts aren't corrected for the charged defect's periodic images or background. In, Ga and Zn count as bonded to O within 2.65, 2.35 and 2.5 Å, and to H within 2.45, 2.2 and 2.25, and H to O within 1.3.", "film's_making": "The film is modelled by 7 cubic, periodic and stoichiometric cells of 162 atoms, with no surface and no hydrogen of their own. A learned potential cooled each from a melt, at 10 K/ps from 1,900 to 700 K, at no pressure. 5 more of this film's cells were dropped for beginning to crystallise. r²SCAN relaxed the cells to zero pressure, though a cube keeps a shear stress of about 1 GPa, and aged them: it put a vacancy (neutral, and +2) or a proton at each O, or a hydride beside each metal atom, relaxed, undid that and relaxed again, and kept any form that was over 0.04 eV lower with no O–O or metal–metal bond. A wider search can still find lower ones. A sputtered or ALD film isn't made so, and its structure may differ.", "known_errors": "At three sites in r²SCAN with a whole hole, a 3×3×3 mesh in place of the four k-points changed the cross-section by 1% on average, and moved the edge and peaks by at most 0.1 eV, though a faint peak can come or go. No larger cell was tried, and no second code has repeated a spectrum.", "lab_check": "Six measured peaks of crystalline β-Ga₂O₃, In₂O₃ and Mg(OH)₂ were compared with our nearest ones. On the scale that we had fixed beforehand, from the highest peaks of ZnO and MgO, r²SCAN's with a whole hole were 1.0 eV off on average, or 30% of the peaks' spacing, which misses our bar of 15%. That matched different peaks of MgO, so after seeing the spectra we set the scale here on ZnO alone. On it the miss is 0.5 eV (15%) with a whole hole in either functional, which is no fresh test. Half a hole does as well on the oxides, but gives no separate first peak in the hydroxide. The heights weren't checked, and we found no measured spectrum of a film like these or of a defect.", "series": "O K edges: added H atoms in amorphous In–Zn oxide (In:Zn = 1:1)", "cell": {"name": "cell 1, site 76", "atoms_with_no_defect": "In36 Zn36 O90", "side_Å": 12.82, "film's_density_g/cm³": 6.32}, "charge": "+1", "hydrogen_is": "a hydroxyl", "atoms_within_4_Å_of_the_defect_or_described_below,_by_their_numbers_in_this_cell,_xyz_in_Å": "H 162: 0.00 0.00 0.00; O 96: -0.52 0.29 0.77; O 126: -0.69 -2.10 -0.57; O 76: 2.20 0.60 0.48; Zn 53: -1.93 1.52 -0.09; O 86: 1.01 -0.65 -2.18; In 1: -0.94 -1.78 1.63; In 12: 0.82 2.04 1.42; Zn 67: -1.16 -0.93 -2.18; Zn 39: 2.61 -0.79 -0.97; O 109: -2.16 0.73 -1.82; Zn 65: 2.27 -0.73 1.84; O 90: -0.67 3.08 0.06; O 106: 0.85 -1.66 2.80; O 131: 2.64 -2.26 0.24; In 11: 1.02 -3.33 -0.53; O 72: 1.74 2.75 -1.39; In 0: 1.79 1.19 -2.85; O 93: -2.29 -0.55 2.88; O 123: -0.89 2.54 2.77; O 137: 1.49 1.21 3.45", "about_this_form": ["The film doesn't go back once this defect is undone, so its changes include a lasting rearrangement."], "O": "atom 96", "is": "a hydroxyl's O", "neighbours_(and_how_many_O_each_metal_has)": "Zn at 2.06 Å (4 O), In at 2.28 Å (6 O), In at 2.29 Å (6 O); H at 0.972 Å", "from_the_defect_Å": 0.97, "in_the_perfect_film": "Zn at 2.01 Å (4 O), Zn at 2.05 Å (4 O), In at 2.18 Å (6 O), In at 2.19 Å (6 O)", "moved_from_there_Å": 0.15, "initial-state_shift_in_r²SCAN_eV": 0.92, "of_which_the_change_from_the_perfect_film_eV": 1.16, "absorption_in_the_perfect_film": {"cross-section_in_Mb_at_every_0.5_eV_from_528_eV": {"r²SCAN, whole hole": "0.00 0.00 0.00 0.00 0.01 0.02 0.08 0.20 0.39 0.68 0.92 0.88 0.72 0.65 0.63 0.61 0.65 0.82 1.01 1.00 0.85 0.73 0.68 0.63 0.56 0.57 0.57 0.51 0.44 0.36 0.29 0.27 0.25 0.24 0.25 0.28 0.31 0.36 0.39 0.41 0.46", "r²SCAN, half a hole": "0.00 0.00 0.00 0.01 0.03 0.07 0.15 0.25 0.44 0.71 0.90 0.83 0.72 0.71 0.68 0.65 0.69 0.90 1.09 1.14 1.04 0.97 0.91 0.78 0.76 0.79 0.76 0.68 0.56 0.45 0.38 0.32 0.30 0.30 0.31 0.33 0.36 0.39 0.42 0.48 0.50", "LAK, whole hole": "0.00 0.00 0.00 0.00 0.01 0.03 0.09 0.20 0.40 0.69 0.91 0.88 0.72 0.64 0.59 0.59 0.64 0.81 0.98 0.95 0.80 0.69 0.66 0.61 0.54 0.55 0.55 0.50 0.44 0.35 0.28 0.26 0.24 0.24 0.25 0.28 0.31 0.36 0.39 0.40 0.44"}, "peaks_in_eV_(and_Mb)": {"r²SCAN, whole hole": "533.2 (0.94), 537.2 (1.03)", "r²SCAN, half a hole": "533.1 (0.91), 537.4 (1.15), 540.5 (0.79)", "LAK, whole hole": "533.1 (0.93), 537.1 (1.00)"}, "edge_eV": {"r²SCAN, whole hole": 531.66, "r²SCAN, half a hole": 531.49, "LAK, whole hole": 531.65}, "mean_energy_eV": {"r²SCAN, whole hole": 538.4, "r²SCAN, half a hole": 538.59, "LAK, whole hole": 538.38}}, "absorption_with_the_defect": {"cross-section_in_Mb_at_every_0.5_eV_from_528_eV": {"r²SCAN, whole hole": "0.00 0.00 0.00 0.00 0.00 0.00 0.00 0.00 0.01 0.04 0.11 0.23 0.46 0.85 1.29 1.45 1.36 1.10 0.84 0.71 0.76 0.92 1.00 0.81 0.64 0.61 0.58 0.50 0.44 0.46 0.47 0.43 0.38 0.34 0.36 0.38 0.34 0.33 0.35 0.39 0.43", "r²SCAN, half a hole": "0.00 0.00 0.00 0.00 0.00 0.00 0.00 0.01 0.02 0.06 0.13 0.23 0.39 0.64 0.82 0.84 0.90 1.05 1.04 0.93 0.92 1.15 1.29 1.11 0.95 0.89 0.78 0.67 0.64 0.64 0.60 0.52 0.44 0.42 0.44 0.41 0.38 0.40 0.42 0.44 0.47", "LAK, whole hole": "0.00 0.00 0.00 0.00 0.00 0.00 0.00 0.00 0.01 0.04 0.10 0.22 0.43 0.85 1.38 1.58 1.39 1.05 0.79 0.67 0.69 0.83 0.95 0.81 0.62 0.58 0.57 0.51 0.44 0.43 0.46 0.44 0.39 0.34 0.34 0.36 0.35 0.32 0.34 0.37 0.41"}, "peaks_in_eV_(and_Mb)": {"r²SCAN, whole hole": "535.5 (1.45), 538.9 (1.01)", "r²SCAN, half a hole": "536.7 (1.07), 538.9 (1.30)", "LAK, whole hole": "535.4 (1.58), 539.0 (0.95)"}, "edge_eV": {"r²SCAN, whole hole": 533.55, "r²SCAN, half a hole": 533.59, "LAK, whole hole": 533.6}, "mean_energy_eV": {"r²SCAN, whole hole": 539.16, "r²SCAN, half a hole": 539.77, "LAK, whole hole": 539.12}}, "change_from_the_perfect_film_eV": {"edge": {"r²SCAN, whole hole": 1.88, "r²SCAN, half a hole": 2.11, "LAK, whole hole": 1.96}, "mean energy": {"r²SCAN, whole hole": 0.76, "r²SCAN, half a hole": 1.18, "LAK, whole hole": 0.74}}, "run_times": ["r²SCAN ground state, with core levels and field gradients, in VASP, 2 runs (162 to 163 atoms): 546 to 856 s each on 16 vCPUs (AMD EPYC, Intel Xeon).", "r²SCAN single point with a core hole, and its absorption at that density, in VASP, 2 runs (162 to 163 atoms): 939 to 1,192 s each on 16 vCPUs (AMD EPYC, Intel Xeon).", "r²SCAN single point with half a core hole, and its absorption at that density, in VASP, 2 runs (162 to 163 atoms): 1,617 to 2,304 s each on 16 vCPUs (AMD EPYC, Intel Xeon).", "LAK single point with a core hole, and its absorption at that density, in VASP, 2 runs (162 to 163 atoms): 1,902 to 1,919 s each on 16 vCPUs (AMD EPYC, Intel Xeon).", "LAK ground state, with core levels and field gradients, in VASP, 2 runs (162 to 163 atoms): 889 to 934 s each on 16 vCPUs (AMD EPYC)."]}